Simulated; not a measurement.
{"formula": "CaTiPd6", "space_group": "P4/mmm", "property": "orbital make-up of the electronic states", "method": {"name": "r²SCAN, with Löwdin's projections of the states", "program": "our DFT code", "known_error": "In our tests on 61 crystals, our DFT code and VASP agreed within 0.05 eV on a centre and 1 point on a share nine times in ten, but another choice of orbitals often changes a share by 10 to 60% of itself, and typically moves a centre by 0.1 eV, or by 0.3 for an early metal's d and 0.7 for a metal's p."}, "notes": ["Our DFT code projects the states on free atoms' orbitals, made orthogonal by Löwdin's method, and our own script averages over energy, so counts and shares are approximate.", "A shell's centre is the mean energy of the middle 80% of its filled states, over all its element's atoms, and its marks are the means around their 10% and 90% points. Its count includes its share of the bonds, so a formally empty shell has one too.", "Energies are from the Fermi level, and states are counted down to −12 eV, or −17 for Ti 3d. A shell may have gaps between its marks, so its centre is a mean and needn't be a level. Weight in a distant band can pull a mark far out, and the centre too.", "Densities of states are of both spins, and are converged to about 5%, except beside narrow peaks and in dips. Those at the Fermi level are averaged over about 0.1 eV, so beside a steep edge they take in its tail.", "The rest of the states lies in shells that aren't named, such as most elements' outer s, or in no orbital, as between the atoms. Most metals' empty p shells aren't projected on, so their neighbours' counts and shares take in part of that weight.", "The empty d shell of Ca is projected on for the shares, and not for the counts.", "The d shell of Ca is wide enough to take in part of the neighbours' states, so its weight at the Fermi level can be too high."], "structure": {"cell": {"a": 4, "c": 7.959}, "sites": [["Ca", "1a", 0, 0, 0], ["Ti", "1b", 0, 0, 0.5], ["Pd", "1c", 0.5, 0.5, 0], ["Pd", "1d", 0.5, 0.5, 0.5], ["Pd", "4i", 0, 0.5, 0.2702]], "relaxed_in": "r²SCAN", "starting_structure": "a calculated one, made by putting other elements into a structure from the Materials Project or the Crystallography Open Database and relaxing it with the learned potential PET-OMat"}, "values": {"filled_shells": {"Ti 3d": {"electrons_per_atom": 2.6, "centre_eV": -2.57, "lower_mark_eV": -4.6, "upper_mark_eV": -0.4}, "Pd 4d": {"electrons_per_atom": 9.4, "centre_eV": -2.68, "lower_mark_eV": -4.4, "upper_mark_eV": -0.9}}, "states_at_the_fermi_level_per_eV_per_atom": 0.61, "mean_states_per_eV_per_atom_in_ranges_from_the_fermi_level": {"−1.5 to 0 eV": 1.08, "−0.3 to 0 eV": 0.85, "0 to 0.3 eV": 0.41, "0 to 1.5 eV": 0.57}, "shares_at_the_fermi_level_percent": {"Pd 4d": 57, "Ti 3d": 17, "Ca 3d": 5, "the rest": 22}, "states_at_the_fermi_level_per_eV_per_atom_of_its_element": {"Ca 3d": 0.23, "Ti 3d": 0.81, "Pd 4d": 0.46}}, "ground_state": {"method": "r²SCAN", "program": "our DFT code", "energy_above_hull_meV_per_atom": 16, "magnetic_order": "none"}, "notes_on_the_results": {"notes": ["Within 1.5 eV of the Fermi level the density of states, per eV and atom and averaged over about 0.1 eV, is highest (2.14) at the lower end of that range. Within 1.5 eV of the Fermi level it is lowest (0.12) at +0.75 eV."]}, "run_times": {"this_property": ["Our DFT code, r²SCAN single point with density of states, 2 runs (8 atoms, 405 k-points, 2,304-point k-mesh for the density of states): 14 s each on 16 vCPUs (AMD EPYC).", "Of these, the runs added for the analysis of the shells (methods run: r²SCAN) used 3.7 vCPU-minutes.", "Of these, the runs added for the analysis of the Fermi level (methods run: r²SCAN) used 3.7 vCPU-minutes.", "A calculation may also rest on runs that weren't added for it."]}}